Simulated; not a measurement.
{"formula": "HgBe2In2Cl6", "space_group": "P-1", "property": "electric field gradients and quadrupole couplings", "method": {"name": "r²SCAN+rVV10", "program": "dft", "known_error": "These runs use's own PAW data, which differ from the ground state's."}, "notes": ["The gradients are for atoms at rest. Vzz is the tensor's principal value of largest size. A coupling is the size of eQVzz/h, for the isotope's tabulated quadrupole moment Q (Stone, IAEA, INDC(NDS)-0833, 2021). A site's number counts its element's sites in the structure's order.", "Spin–orbit coupling is left out, which can move the gradients at and beside Hg and In. In our tests it moved some heavy elements' by next to nothing, and Bi's in Bi₂Se₃ by over half.", "We haven't compared a gradient at Hg with measurement, so the known error doesn't cover it.", "The remaining notes are on the crystal's structure and ground state.", "The gap of a halide in r²SCAN+rVV10 is typically 25 to 35% too narrow, by our tests."], "caution": "Some of these results are doubtful; see the notes after them.", "values": {"sites": {"Hg": {"Vzz_1e21_V_per_m2": -7.77, "asymmetry": 0.64, "Vzz_axis": "towards a neighbouring In", "isotope": "201Hg", "quadrupole_coupling_size_MHz": 72.7, "highest_NQR_line_MHz": 38.8}, "Be": {"Vzz_1e21_V_per_m2": 0.23, "asymmetry": 0.71, "isotope": "9Be", "quadrupole_coupling_size_MHz": 0.297, "highest_NQR_line_MHz": 0.161}, "In": {"Vzz_1e21_V_per_m2": -5.47, "asymmetry": 1.0, "isotope": "115In", "quadrupole_coupling_size_MHz": 102, "highest_NQR_line_MHz": 15.6}, "Cl1": {"Vzz_1e21_V_per_m2": 8.02, "asymmetry": 1.0, "isotope": "35Cl", "quadrupole_coupling_size_MHz": 15.8, "highest_NQR_line_MHz": 9.13}, "Cl2": {"Vzz_1e21_V_per_m2": 7.55, "asymmetry": 0.98, "isotope": "35Cl", "quadrupole_coupling_size_MHz": 14.9, "highest_NQR_line_MHz": 8.56}, "Cl3": {"Vzz_1e21_V_per_m2": -9.43, "asymmetry": 0.03, "isotope": "35Cl", "quadrupole_coupling_size_MHz": 18.6, "highest_NQR_line_MHz": 9.31}}}, "structure": {"cell": {"a": 6.574, "b": 8.643, "c": 6.2, "alpha": 82.99, "beta": 79.62, "gamma": 52.08}, "sites": [["Hg", "1a", 0, 0, 0], ["Be", "2i", 0.2827, 0.1607, 0.4198], ["In", "2i", 0.2638, 0.5885, 0.839], ["Cl", "2i", -0.0707, 0.3272, 0.5878], ["Cl", "2i", 0.2752, 0.244, 0.104], ["Cl", "2i", 0.5677, 0.1356, 0.5484]], "relaxed_in": "r²SCAN+rVV10", "starting_structure": "a calculated one from the Alexandria database"}, "ground_state": {"method": "r²SCAN+rVV10", "program": "dft", "energy_above_hull_meV_per_atom": 42, "magnetic_order": "none"}, "notes_on_the_results": {"notes": ["Where the asymmetry is near 1, Vzz's sign and axis say little.", "The remaining notes are on the crystal's structure and ground state.", "The crystal's relaxation moved far from the starting structure."]}, "run_times": {"this_property": ["r²SCAN+rVV10 single point with electric field gradients (11 atoms, 144 k-points): 48 s on 4 vCPUs (Intel Xeon)."]}}